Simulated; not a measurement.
{"formula": "CrNiB", "space_group": "C2/m", "property": "magnetocrystalline anisotropy and orbital moments", "method": {"name": "r²SCAN with spin–orbit coupling, in the projected form, by second variation, summed by tetrahedra", "program": "dft", "known_error": "On 20 ferromagnetic metals in our tests, given their measured structures and orders, it had the measured easy direction for 16 and the anisotropy constant within a factor of two for 10, but another order can reverse its sign. r²SCAN has no unique form for spins that can tilt. On 60 random magnets with small cells, in the DFT code but with smearing, older PAW data and coarser k-meshes, the spin–orbit part in its multicollinear form, which we trust less, differed from the projected form's by a median of 21%, and had the other sign for 6. In the projected form, second variation came within 10% of self-consistent runs for 56 of the 58 of those that had both."}, "notes": ["The anisotropy is for 0 K, and includes the dipolar energy. We haven't tested the orbital moments against measurements.", "The remaining notes are on the crystal's structure and ground state.", "r²SCAN puts the magnetic metals Cr, Fe and Co too low in energy beside many of their compounds, so one that has been made can seem unstable, most of all where that element is among its competing phases.", "r²SCAN can give a metal moments that are too large, or that the real one lacks, and can choose the wrong order."], "values": {"anisotropy_constant_MJ_per_m3": 0.38, "anisotropy_energy_meV_per_magnetic_atom": 0.067, "easy_axis": "[0.51 0 1]", "hard_axis": "[3 0 −1]", "direction_is_clear_of_the_k_point_error": true, "orbital_moments_μB": {"spins along [0.51 0 1]": {"Cr": -0.002, "Ni": 0.007}, "spins along b": {"Cr": -0.004, "Ni": 0.008}}}, "structure": {"cell": {"a": 8.071, "b": 2.996, "c": 5.728, "beta": 126.15}, "sites": [["Cr", "4i", 0.0822, 0, 0.3437], ["Ni", "4i", 0.3163, 0, 0.9053], ["B", "4i", 0.3741, 0, 0.3366]], "relaxed_in": "r²SCAN", "starting_structure": "a calculated one from the Alexandria database"}, "ground_state": {"method": "r²SCAN", "program": "dft", "energy_above_hull_meV_per_atom": 31, "magnetic_order": "antiferromagnetic"}, "notes_on_the_results": {"notes": ["In the calculated order, spins are opposed in all of the Cr–Cr pairs at 2.66 Å and in all at 2.79 Å. The real crystal's pattern can be another.", "Spin–orbit coupling is added to the collinear state by second variation. In r²SCAN the spin moments within atomic spheres are Cr ±1.92, Ni ±0.11 μB.", "The easiest direction is [0.51 0 1]. Spins along b cost 0.067 meV per magnetic atom more, and along [3 0 −1], the hardest, 0.164. The barrier between the first two is K = 0.383 MJ/m³, to within about 0.074 from the k-points and how they are summed.", "In meV per magnetic atom, the energy along b less that along [0.51 0 1] is made of +0.086 from spin–orbit coupling in second variation with smearing, +0.011 from removing the smearing and −0.030 from the dipolar fields between the atoms (without a sample's shape). Half the change in each element's spin–orbit energy is Cr +0.034, Ni +0.050, B +0.000. That splits what two elements cause together equally between them, and would add up to the first part if second order were exact.", "Orbital moments are means over a site's atoms, projected on orthogonalised (Löwdin) atomic orbitals, in second variation, and positive where parallel to the atom's spin.", "The dipolar part is summed over the spin density of the run without spin–orbit coupling. It leaves out each atom's field on itself, taking an atom to be all the points that lie nearest to it. With touching spheres as the atoms, it would be −0.027 meV per magnetic atom, in place of −0.030.", "In its projected form, r²SCAN sees the spin density only along the direction that is being tested, so a tilt of the spins away from that direction has no exchange field.", "The finest k-mesh has 20,412 points. The directions' energies are summed on it by tetrahedra, which have no smearing but converge more slowly with the k-mesh. The density, the spin and orbital moments and the elements' shares have a Gaussian smearing of 0.1 eV. The PAW data and the cutoff, of 528 eV, are the defaults of the DFT code."]}, "run_times": {"this_property": ["r²SCAN single point (6 atoms, 756 k-points, spin-polarised): 44 s on 4 vCPUs (Intel Xeon).", "NumPy and SciPy, dipolar sum over the spin density: 3 s on 4 vCPUs (Intel Xeon).", "r²SCAN single point with force-theorem magnetic anisotropy, continued from the converged state, 2 runs (6 atoms, 756 k-points, spin-polarised): 8.4 min (6,048-point k-mesh for the non-self-consistent bands) and 23 min (20,412-point k-mesh for the non-self-consistent bands) on 4 vCPUs (Intel Xeon).", "Together these used 2.1 vCPU-hours."]}}